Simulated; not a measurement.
{"formula": "TlMo3Te3", "space_group": "P6_3/m", "property": "electric field gradients and quadrupole couplings", "method": {"name": "r²SCAN+rVV10", "program": "dft", "known_error": "These runs use's own PAW data, which differ from the ground state's."}, "notes": ["The gradients are for atoms at rest. Vzz is the tensor's principal value of largest size. A coupling is the size of eQVzz/h, for the isotope's tabulated quadrupole moment Q (Stone, IAEA, INDC(NDS)-0833, 2021).", "Spin–orbit coupling is left out, which can move the gradients at and beside Tl and Te. In our tests it moved some heavy elements' by next to nothing, and Bi's in Bi₂Se₃ by over half."], "caution": "Some of these results are doubtful; see the notes after them.", "structure": {"cell": {"a": 9.542, "c": 4.582}, "sites": [["Tl", "2c", "1/3", "2/3", 0.25], ["Mo", "6h", 0.029, 0.1719, 0.25], ["Te", "6h", 0.3686, 0.3062, 0.25]], "relaxed_in": "r²SCAN+rVV10", "starting_structure": "a measured one from the Crystallography Open Database"}, "values": {"sites": {"Tl": {"Vzz_1e21_V_per_m2": null}, "Mo": {"Vzz_1e21_V_per_m2": -6.99, "asymmetry": 0.44, "Vzz_axis": "along c", "isotope": "95Mo", "quadrupole_coupling_size_MHz": 3.72, "highest_NQR_line_MHz": 1.08}, "Te": {"Vzz_1e21_V_per_m2": -14.4, "asymmetry": 0.99}}}, "ground_state": {"method": "r²SCAN+rVV10", "program": "dft", "energy_above_hull_meV_per_atom": 0, "magnetic_order": "none"}, "notes_on_the_results": {"notes": ["In 10²¹ V/m², Vzz comes out as +1.4 (asymmetry 0.00) at Tl. That isn't given as a value, since it changes much with the k-points.", "By Löwdin's projections in the DFT code, Mo's d orbitals hold 5.28 electrons, and dxy + dx²−y² − (dxz + dyz)/2 − dz² is +0.01, with z along the axis of Vzz. These counts move charge from anions to cations, so they compare only between sites with like neighbours, and to about 0.03 electron. A positive imbalance makes Vzz more positive, but uneven p orbitals, which aren't counted, often outweigh it.", "At Te, a coarser mesh of k-points may change the gradient by up to a quarter, or by 0.04 × 10²¹ V/m² where it is small.", "Where the asymmetry is near 1, Vzz's sign and axis say little.", "The remaining notes are on the crystal's structure and ground state.", "An estimate puts this formula's other structure higher. It rests on a stored DFT result in the DFT code's r²SCAN, shifted by a fit to the scale of the DFT code's r²SCAN+rVV10. Only the shift depends on a structure that a learned potential relaxed."]}, "run_times": {"this_property": ["r²SCAN+rVV10 single point with electric field gradients (14 atoms, 686 k-points): 89 s on 4 vCPUs (Intel Xeon).", "r²SCAN+rVV10 single point with electric field gradients on a coarser k-mesh as a check (14 atoms, 297 k-points): 99 s on 4 vCPUs (Intel Xeon).", "r²SCAN+rVV10 single point (14 atoms, 297 k-points): 13 s on 16 vCPUs (AMD EPYC).", "Together these used 16 vCPU-minutes."]}}